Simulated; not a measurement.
{"formula": "Ta5S8", "space_group": "P6_3/mmc", "property": "band gap", "method": {"name": "HSE06, without phonons or spin–orbit coupling", "program": "dft", "known_error": "In our tests HSE06 left no gap in two magnets that are measured to have one of about 1 eV or more."}, "notes": ["The calculation keeps the crystal's symmetry, so it could miss a gap that needs orbitals or charges to order, or atoms to pair.", "Spin–orbit coupling, which is left out, can open a gap in a partly filled 4d or 5d shell.", "An atomic sphere holds only a third to three quarters of a 4d or 5d ion's spin.", "The remaining notes are on the crystal's structure and ground state.", "The magnetic orders were compared without spin–orbit coupling, which is strong on Ta, and can change which is lowest.", "r²SCAN can give a metal moments that are too large, or that the real one lacks, and can choose the wrong order."], "caution": "The crystal's structure or ground state is in some doubt; see the notes after the results.", "structure": {"cell": {"a": 6.633, "c": 12.581}, "sites": [["Ta", "2a", 0, 0, 0], ["Ta", "2b", 0, 0, 0.25], ["Ta", "6h", 0.4948, 0.9896, 0.25], ["S", "4f", "1/3", "2/3", 0.1233], ["S", "12k", 0.1671, 0.3342, 0.6247]], "relaxed_in": "r²SCAN", "starting_structure": "a guess, made by putting other elements into another crystal's structure, and relaxing or resizing it with learned potentials"}, "values": {"band_gap_eV": 0.0, "sizes_of_the_largest_moments_within_atomic_spheres_μB": {"Ta": 0.75}}, "ground_state": {"method": "r²SCAN", "program": "dft", "energy_above_hull_meV_per_atom": 0, "band_gap_eV": 0.0, "band_gap_with_spin_orbit_eV": 0.0, "magnetic_order": "ferromagnetic"}, "notes_on_the_results": {"notes": ["Neither spin has a gap at the Fermi level in HSE06.", "The remaining notes are on the crystal's structure and ground state.", "Only estimates put some other structures of this formula higher, so one may still be lower. They rest partly on a stored DFT result in the DFT code's r²SCAN+rVV10, shifted by a fit to the scale of the DFT code's r²SCAN, and partly on a structure that a learned potential relaxed, and DFT didn't."]}, "run_times": {"this_property": ["HSE06 single point with band energies, 2 runs (26 atoms, 48 k-points, bands at 5 k-points, spin-polarised): 4.8 to 5.9 min each on 32 vCPUs (AMD EPYC).", "PBEsol+U single point, 4 runs (26 atoms, 18 k-points, spin-polarised): 20 to 30 s each on 4 vCPUs (AMD EPYC), summing to 98 s.", "PBEsol+U search for the lowest filling of the orbitals (26 atoms, 18 k-points, spin-polarised, light settings): 4.8 min on 4 vCPUs (AMD EPYC).", "Together these used 6.2 vCPU-hours."]}}